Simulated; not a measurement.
{"formula": "Cs4KPu3Cl12", "space_group": "Im-3m", "property": "magnetic ground state among collinear orders", "method": {"name": "r²SCAN+U (U = 1 eV on Pu)", "program": "dft", "known_error": "Our tests don't give its error for the magnetic order of a compound of Np or Pu, and it can choose the wrong order, or give one to a crystal that really has none."}, "notes": ["The moments are spins alone, and a site's is that within a sphere whose radius is about 0.4 of its atom's shortest bond.", "The values with spin–orbit coupling rest on a further run, with no atom moved and the spins started along c. All the others leave it out. A small change in an actinide's spin doesn't show that the coupling matters little.", "The polarisation is averaged over about 0.1 eV.", "In our tests, r²SCAN+U put plutonium's dihalides, Pu₂Cl₅ and Pu₂Br₅ 40 to 110 meV per atom below mixtures of the metal and the trihalide. That is doubtful, since a study of the phase diagram of Pu and PuCl₃ found no lower chloride (Los Alamos report LADC-5728).", "The moments on plutonium are the spins alone, without the orbital moment, which opposes the spin and is usually as large or larger. The real moments on plutonium, and their order, may be quite different, and in many such metals they vanish. With five 5f electrons plutonium's real moment is about 1 μB at most, and with six it is zero, so a larger spin here doesn't mean a larger real moment."], "caution": "Some of these results are doubtful; see the notes after them.", "structure": {"cell": {"a": 11.333}, "sites": [["Cs", "8c", 0.25, 0.25, 0.25], ["K", "2a", 0, 0, 0], ["Pu", "6b", 0, 0.5, 0.5], ["Cl", "12d", 0.25, 0, 0.5], ["Cl", "12e", 0.2591, 0, 0]], "relaxed_in": "r²SCAN+U (U = 1 eV on Pu)", "starting_structure": "a calculated one from the Alexandria database"}, "values": {"magnetic_order": "ferromagnetic", "kind_of_order_is_decided_in_this_method": true, "net_moment_μB_per_formula_unit": 17.0, "magnetisation_T": 0.27, "site_moments_μB": {"Pu": 5.19}, "spin_polarisation_at_fermi_level_percent": 100, "whole_band_gap_of_the_insulating_spin_eV": 5.73, "with_spin_orbit": {"sizes_of_spin_moments_μB": {"Pu": 5.03}, "net_spin_moment_μB_per_formula_unit": 16.59}, "without_it_on_the_same_k_points": {"sizes_of_spin_moments_μB": {"Pu": 5.19}, "net_spin_moment_μB_per_formula_unit": 17.0}, "list_of_orders": [{"order": "parallel spins", "energy_meV_per_magnetic_atom": 0}, {"order": "spins opposed in 1/3 of the Pu–Pu pairs at 5.67 Å", "energy_meV_per_magnetic_atom": 6.6}, {"order": "spins opposed in 2/3 of the Pu–Pu pairs at 5.67 Å", "energy_meV_per_magnetic_atom": 18.7}, {"order": "spins opposed in all of the Pu–Pu pairs at 5.67 Å", "energy_meV_per_magnetic_atom": 33}]}, "ground_state": {"method": "r²SCAN+U", "program": "dft", "energy_above_hull_meV_per_atom": 3}, "notes_on_the_results": {"notes": ["By their coarse meshes of k-points, the list's energies can be several meV off.", "The lowest calculated mixture of competing phases rests on the fitted energy of Pu, with which that metal's compounds can be off by 1 eV for each of its atoms. Alloys and other metal-rich compounds of Pu are left out in r²SCAN+U, and one of them might lower the mixture.", "The pairs that Cl bridges at over 140° are Pu–Cl–Pu at 5.67 Å (180°).", "This is the lowest state found from seven collinear starts. The list's distances and energies, per Pu, are from rougher runs with fewer k-points, on the structure relaxed from parallel spins. With the two compared states relaxed and with the full k-points, the best other state lies 6.7 meV per Pu higher.", "An order of the f orbitals shifts atoms by up to 0.06 Å, which is averaged out in the structure that is given.", "The electrons with a U may settle in several states, and this is the lowest that a search found in this cell. The orbitals with a U have less symmetry than the starting structure, and the atoms were free to follow. A run that starts from free atoms' orbitals, with high parallel spins, ends instead in another metallic state. That lies 10 meV per atom above the lowest state that a search of the orbitals finds, with both on a starting guess that a learned potential had relaxed and DFT hadn't.", "The ground state's Fermi level lies about 0.2 eV above a gap of about 0.6 eV, with 2 electrons between them for every 20 atoms, and about 0.1 eV below a gap of about 0.8 eV, with 1 hole between them for every 20 atoms. It is a half-metal, with its gap in the minority spin.", "The crystal comes out as a metal with its U, which suits insulators: a U favours moments, and an order of charges or orbitals that would open a gap can be missed."]}}